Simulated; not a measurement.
{"formula": "Cr3(P2O7)2", "space_group": "P-1", "property": "relaxed structure and formation energy", "method": {"name": "r²SCAN+U (U = 1 eV on Cr)", "program": "dft", "known_error": "On oxides and halides with a U in our tests, it missed measured formation enthalpies by 0.03 eV per atom and volumes by 1% on average. Its competing phases and elements may have used any of our builds. Put on one zero, their energies agreed within 0.13 meV per atom in nine of ten, but about one magnetic run in fifty ended in another state."}, "notes": ["A learned potential took the relaxation's first steps, and DFT finished it. No distortion of lower symmetry was looked for, except any that an order of spins or orbitals brings, so the crystal may be unstable against one.", "The hull is built from a list of measured and predicted phases of these elements, in the same method. Most of those were relaxed by a learned potential and then loosely by DFT, which in a few left the potential's cell as it was.", "The energies of the metals with a U, and of O₂, F₂ and Cl₂, each have a shift that is fitted to measured formation enthalpies.", "A label such as Cr1 counts that element's sites, in the structure's order.", "The formation energy is relative to Cr's fitted energy, black P (measured enthalpies usually start from red P or else from white P, which lies higher) and O₂'s fitted energy.", "Our list of phases has no other structure of this formula, so none was compared.", "In our tests on oxides, the gap in r²SCAN with a U missed measured ones by 0.5 eV on average, and was about as often too wide as too narrow.", "r²SCAN+U can choose the wrong magnetic order, or give one to a crystal that really has none."], "caution": "Some of these results are doubtful; see the notes after them.", "structure": {"cell": {"a": 4.726, "b": 7.894, "c": 12.695, "alpha": 89.66, "beta": 89.63, "gamma": 87.74}, "sites": [["Cr", "1a", 0, 0, 0], ["Cr", "1h", 0.5, 0.5, 0.5], ["Cr", "2i", 0.2126, 0.9897, 0.7633], ["Cr", "2i", 0.2663, 0.4911, 0.7306], ["P", "2i", 0.001, 0.7535, 0.5615], ["P", "2i", 0.2601, 0.2625, 0.1563], ["P", "2i", 0.2677, 0.7947, 0.3489], ["P", "2i", 0.474, 0.2506, 0.9373], ["O", "2i", 0.018, 0.7986, 0.2738], ["O", "2i", 0.0234, 0.876, 0.6501], ["O", "2i", 0.0899, 0.4001, 0.2086], ["O", "2i", 0.0942, 0.0965, 0.1399], ["O", "2i", 0.1503, 0.8412, 0.464], ["O", "2i", 0.1795, 0.5877, 0.5838], ["O", "2i", 0.2257, 0.7962, 0.0329], ["O", "2i", 0.2962, 0.2915, 0.4656], ["O", "2i", 0.3118, 0.0872, 0.9083], ["O", "2i", 0.3135, 0.3249, 0.0384], ["O", "2i", 0.395, 0.6112, 0.3624], ["O", "2i", 0.4415, 0.3824, 0.8543], ["O", "2i", 0.4558, 0.7801, 0.7925], ["O", "2i", 0.4882, 0.9192, 0.3224]], "relaxed_in": "r²SCAN+U (U = 1 eV on Cr)", "before_relaxation": {"source": "a calculated one from the Materials Project", "space_group": "P-1", "cell": {"a": 4.8, "b": 8.024, "c": 12.897, "alpha": 89.57, "beta": 89.75, "gamma": 87.85}, "sites": [["Cr", "1a", 0, 0, 0], ["Cr", "1h", 0.5, 0.5, 0.5], ["Cr", "2i", 0.2149, 0.9896, 0.7624], ["Cr", "2i", 0.2658, 0.491, 0.7323], ["P", "2i", 0.0055, 0.7526, 0.5613], ["P", "2i", 0.2585, 0.2619, 0.1559], ["P", "2i", 0.2666, 0.7939, 0.3495], ["P", "2i", 0.4719, 0.2495, 0.9376], ["O", "2i", 0.0142, 0.7969, 0.2766], ["O", "2i", 0.0255, 0.8755, 0.6485], ["O", "2i", 0.0906, 0.3996, 0.2064], ["O", "2i", 0.0917, 0.0974, 0.1404], ["O", "2i", 0.1557, 0.8391, 0.4645], ["O", "2i", 0.1839, 0.5891, 0.5849], ["O", "2i", 0.2304, 0.7981, 0.0333], ["O", "2i", 0.2886, 0.293, 0.4662], ["O", "2i", 0.3086, 0.0883, 0.9077], ["O", "2i", 0.3125, 0.3219, 0.0383], ["O", "2i", 0.3957, 0.6122, 0.3619], ["O", "2i", 0.4407, 0.3819, 0.8564], ["O", "2i", 0.46, 0.7795, 0.7924], ["O", "2i", 0.4821, 0.9186, 0.3216]]}}, "values": {"formation_energy_eV_per_atom": -2.431, "energy_above_hull_meV_per_atom": 6, "band_gap_eV": 1.17, "gap_is_direct": false, "least_direct_gap_eV": 2.0, "density_g_per_cm3": 3.54, "volume_Å3_per_atom": 11.27, "magnetic_order": "ferrimagnetic", "kind_of_order_is_decided_in_this_method": false, "net_moment_μB_per_formula_unit": 2.0, "dimensions_of_bonding": 3, "is_polar": false, "nearest_neighbours_Å": {"P–O": 1.48, "Cr–O": 1.94}, "neighbours": {"Cr1, Cr2 and Cr3": "6 O at 1.94 to 2.06 Å [CrO₆ octahedron, angles 76 to 102°]", "Cr4": "6 O (4 at 1.96 to 2.12 and 2 at 2.61 to 2.70 Å)", "P1, P2, P3 and P4": "4 O at 1.48 to 1.60 Å", "O1 and O13": "1 P at 1.52 Å and 2 Cr (1 at 2.01 and 1 at 2.61 to 2.70 Å)", "O2, O3, O7, O8, O12 and O14": "1 P at 1.48 to 1.50 Å and 1 Cr at 1.94 to 2.01 Å (P–O–Cr 137 to 155°)", "O4, O6, O9 and O11": "1 P at 1.55 to 1.57 Å and 2 Cr at 1.95 to 2.12 Å", "O5 and O10": "2 P at 1.59 to 1.60 Å (136 to 140° apart)"}, "shortest_distances_of_other_pairs_Å": {"Cr–Cr": 3.12}, "lowest_mixture_of_other_formulas": [{"formula": "CrPO4", "space_group": "Imma", "share_of_atoms": 0.629, "formation_energy_eV_per_atom": -2.47, "structure_is_from": "the Materials Project"}, {"formula": "Cr2P4O13", "space_group": "P2_1/c", "share_of_atoms": 0.362, "formation_energy_eV_per_atom": -2.445, "structure_is_from": "the Materials Project"}, {"formula": "P", "share_of_atoms": 0.009}], "energy_above_that_mixture_meV_per_atom": 6}, "notes_on_the_results": {"notes": ["Through their 6 O, Cr1 and Cr2 each share edges with 2 Cr, and corners with 6 P. Through their 6 O, Cr3 and Cr4 each share an edge with 1 Cr, and corners with 2 Cr (Cr–O–Cr 115 to 117°) and 6 P. Through their 4 O, P1 and P4 each share corners with 4 Cr and 1 P (P–O–P 136 to 140°). Through their 4 O, P2 and P3 each share corners with 5 Cr and 1 P (P–O–P 136 to 140°).", "The relaxed crystal is itself among the listed phases, one from the Materials Project, and the Materials Project or the COD lists a sample in its space group.", "The magnetic order is undecided, since the lowest states are too close to rank with confidence.", "The gap depends on the order: in r²SCAN+U and on the same k-points, another state, with opposed spins and no net moment, has a gap that is 0.09 eV wider.", "Occupations of the d shells' natural orbitals, out of 1 for each spin, with U = 1 eV on Cr: Cr1, majority 0.98 × 3, 0.29, 0.27 and minority 0.23, 0.22, 0.10, 0.08, 0.05; Cr2, majority 0.98 × 3, 0.28, 0.27 and minority 0.23, 0.22, 0.09, 0.08, 0.06; Cr3, majority 0.98 × 3, 0.27, 0.26 and minority 0.22, 0.21, 0.09, 0.08 × 2; Cr4, majority 0.99 × 2, 0.98, 0.95, 0.20 and minority 0.15, 0.06, 0.05, 0.04, 0.03.", "The electrons with a U may settle in several states, and this is the lowest that a search found in this cell.", "The band gap runs from the top of the valence bands at the zone-boundary point k = (0.5, 0.5, 0.5) in the minority spin to the bottom of the conduction bands at a point near k = (−0.33, 0.1, 0.23) in the other. The least direct gap within one spin lies at the zone-boundary point k = (0.5, 0.5, 0.5). Here k is in the reciprocal axes of the conventional cell."]}, "run_times": {"relaxation_and_ground_state": ["The learned potential PET-OMat, first guess at the structure, which DFT may not use (42 atoms): 11 s on 4 vCPUs (AMD EPYC).", "r²SCAN+U single point, 54 runs (spin-polarised): from 7 s (42 atoms, 12 k-points, light settings) to 95 s (84 atoms, 48 k-points) on 16 vCPUs (AMD EPYC), summing to 19 min.", "r²SCAN+U search for the lowest filling of the orbitals, 2 runs (42 atoms, 6 k-points, spin-polarised, light settings): 17 to 60 s each on 4 vCPUs (AMD EPYC).", "r²SCAN+U relaxation (42 atoms, 20 k-points, spin-polarised, 7 steps): 39 s on 16 vCPUs (AMD EPYC).", "r²SCAN+U single point with band energies, 3 runs (42 atoms, 96 k-points, spin-polarised): from 57 s (bands at 15 k-points) to 76 s (bands at 61 k-points) on 16 vCPUs (AMD EPYC), summing to 3.3 min.", "Together these used 6.2 vCPU-hours."]}}